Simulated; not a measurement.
{"material": "amorphous Zr₅₁Si₂₈Ti₁₆P₅", "nominal_atomic_percent": {"P": 5.0, "Si": 28.0, "Ti": 16.0, "Zr": 51.0}, "how_its_cells_were_made": "The learned potential PET-MAD-S 1.6 cooled 6 melts of about 100 atoms (starting temperature 2500 to 2900 K) at 27 to 32 K/ps, with its pressure corrected to DFT's, to 45% of their starting temperature, and then to 300 K in a few ps. VASP, in r²SCAN at one k-point, without spin, then relaxed each glass's atoms and volume at 0 K. So fast a quench leaves more disorder than a real glass has, and the composition may really crystallise or unmix.", "cell": "Number 5 of 6. One cell's values scatter about the glass's.", "atoms_in_the_cell": {"P": 4, "Si": 28, "Ti": 16, "Zr": 51}, "structure": {"method": "A learned potential's quench, relaxed in r²SCAN by VASP.", "cubic_cell_side_angstrom": 12.358, "positions_angstrom": {"P": [[10.15, 1.65, 4.11], [4.36, 10.43, 7.64], [7.2, 6.77, 0.83], [1.03, 4.54, 4.36]], "Si": [[10.78, 6.61, 4.93], [3.76, 5.86, 1.73], [10.93, 2.35, 8.09], [1.22, 0.72, 5.23], [3.09, 9.16, 10.6], [3.61, 6.9, 7.21], [4.61, 5.2, 10.53], [9.81, 4.54, 11.24], [4.42, 5.01, 6.14], [1.97, 10.84, 4.62], [8.95, 1.15, 9.09], [7.41, 9.12, 3.87], [10.39, 5.99, 7.37], [3.87, 1.64, 8.2], [9.92, 9.29, 12.22], [7.29, 10.05, 9.14], [0.97, 0.26, 10.57], [5.25, 1.82, 2.31], [9.42, 11.33, 1.56], [0.26, 6.57, 11.98], [6.06, 0.92, 11.35], [9.85, 9.62, 9.64], [1.2, 2.93, 10.6], [4.47, 9.79, 1.21], [6.57, 0.34, 5.68], [10.3, 4.42, 2.64], [10.73, 10.32, 5.37], [4.69, 1.85, 4.48]], "Ti": [[0.09, 2.48, 3.34], [0.6, 11.0, 6.82], [2.9, 11.47, 9.28], [11.32, 11.9, 9.05], [8.19, 4.3, 1.21], [9.02, 8.38, 5.63], [2.38, 7.83, 0.55], [7.79, 8.31, 10.99], [7.41, 5.5, 11.01], [11.78, 4.08, 0.46], [6.1, 7.15, 5.63], [2.49, 9.24, 2.79], [4.48, 0.05, 0.81], [12.35, 8.86, 1.06], [7.25, 0.48, 1.3], [3.67, 9.09, 5.48]], "Zr": [[5.43, 4.56, 3.67], [11.06, 3.83, 5.68], [3.02, 4.18, 8.55], [5.41, 3.6, 0.36], [0.42, 8.62, 4.78], [2.17, 10.97, 0.11], [2.96, 6.44, 4.32], [2.2, 6.79, 9.74], [12.17, 4.65, 9.09], [0.17, 6.23, 2.55], [5.44, 11.35, 3.44], [9.87, 6.7, 0.72], [5.2, 7.86, 2.91], [5.99, 3.06, 9.56], [6.49, 10.03, 6.27], [4.96, 7.43, 11.96], [6.16, 0.11, 8.56], [2.79, 3.47, 2.49], [10.42, 6.97, 10.15], [0.84, 6.12, 6.54], [11.14, 0.53, 6.14], [11.06, 1.99, 10.76], [0.34, 9.33, 10.48], [5.13, 8.43, 8.95], [3.47, 1.52, 10.86], [7.6, 2.44, 3.66], [10.08, 1.66, 1.5], [7.33, 9.54, 1.23], [5.8, 2.84, 6.64], [11.31, 8.58, 7.56], [2.7, 0.52, 3.01], [8.94, 4.1, 8.72], [8.21, 7.67, 8.06], [2.4, 4.81, 12.02], [8.65, 11.68, 4.12], [8.54, 11.63, 11.15], [1.01, 1.6, 0.68], [10.23, 8.94, 2.93], [2.03, 9.0, 7.88], [8.18, 2.46, 11.5], [8.62, 1.9, 6.5], [5.42, 10.62, 11.13], [11.54, 11.54, 12.27], [8.33, 6.49, 3.32], [8.09, 5.09, 5.89], [9.04, 11.1, 7.43], [5.99, 5.7, 8.32], [2.59, 3.02, 5.66], [11.95, 11.67, 3.19], [1.12, 1.49, 8.1], [3.76, 12.29, 6.13]]}}, "density": {"method": "The volume that VASP's r²SCAN gave after the learned potential's quench.", "known_error": "Against 31 measured amorphous metals it was 3% high on average, and its root-mean-square error in a change was 9%.", "g_per_cm3": 5.57}, "resistivity": {"method": "Calculated by the Kubo–Greenwood formula, in r²SCAN without spin, by our plane-wave PAW DFT code, at 500 eV on a shifted 3×3×3 mesh. The formula's delta function is broadened to a half-width of 0.1 eV at 1/e of its height. The conductivity is averaged over the axes. The structure is VASP's relaxed one, with no thermal motion, so the temperature enters only by the Fermi function. Spin–orbit coupling, localisation beyond the cell, and a real sample's impurities, voids and surfaces are left out.", "known_error": "It narrowly missed our bar on 93 measured amorphous metals with under 40% of Mn, Fe and Co. It was about 10% low on average, and the root-mean-square error of the logarithm was 26% (32% among films), against 53% for one constant. By a split made afterwards, the 71 that are based on transition metals give 21% against 28%, with 83% of clearly different pairs in the right order, where our bar is 85%. All ten that measure over 300 µΩ cm came out at 0.4 to 0.7 of that. Only one of the 93 held nitrogen, and none was a boride or phosphide of an early transition metal.", "at_300_k_microohm_cm": 194.0, "at_other_broadenings_microohm_cm": {"0.05 eV": 199.0, "0.2 eV": 192.0, "0.4 eV": 189.0}, "notes_on_the_results": {"cautions": ["Among the checked alloys that were calculated at 100 to 200 µΩ cm, one constant did as well as this method (22%), so a small difference from another such alloy may not be real."]}}, "density_of_states": {"method": "Our sums over the same levels, in r²SCAN without spin, by our plane-wave PAW DFT code, each broadened by exp(−x²/s²) with s = 0.15 eV, and counting both spins.", "known_error": "It wasn't checked against measurements. A measured Sommerfeld coefficient is larger than the bare one, by the electrons' coupling to vibrations and spins.", "at_the_fermi_level_per_ev_and_atom": 0.83}, "run_times": ["r²SCAN ground state and Kubo–Greenwood sums in our DFT code (99 atoms): 197 s on 16 vCPUs (AMD EPYC)."]}